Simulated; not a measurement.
{"formula": "Sr3Te2S", "space_group": "I4/mmm", "property": "point defect", "of": {"defect": "S vacancy"}, "method": {"name": "HSE06 supercell at one k-point, with the atoms held where r²SCAN+rVV10 left them after a search in PBEsol, and corrected for its size", "program": "VASP 6.6.1, with our DFT code for the band gap and the permittivities, and pydefect 0.10.1 for the correction", "known_error": "Seven anion vacancies' levels were 0.5 eV from measured ones on average."}, "notes": ["Charges from +2 to 0 were calculated, in a supercell of 54 atoms whose images lie 13.7 Å apart. There, at one mean-value k-point, away from Γ, VASP relaxed seven defect structures with PBEsol, and then, with r²SCAN+rVV10, the best at each charge that the defect held. A relaxation stops, often at its first step in the second functional, once it is predicted to gain under 4 meV more in the first or 8 meV in the second, and that gain is counted. One that runs out of steps may have up to 50 meV left. The size correction (after Kumagai and Oba) uses a static permittivity of 10.3 to 15.3 by axis.", "The remaining notes are on the crystal's structure and ground state.", "The gap in r²SCAN+rVV10 is typically 20 to 30% too narrow, by our tests.", "With spin–orbit coupling a gap in r²SCAN+rVV10 is usually too narrow, so it needn't be nearer the real one than the gap without."], "caution": "Some of these results are doubtful; see the notes after them.", "values": {"host_band_gap_eV": 2.5, "stable_charges": [2, 1, 0], "further_charges_may_be_stable": true, "transition_levels": [{"charges": "+2/+1", "above_valence_band_eV": 1.35, "below_conduction_band_eV": 1.15}, {"charges": "+1/0", "above_valence_band_eV": 2.21, "below_conduction_band_eV": 0.3}]}, "structure": {"cell": {"a": 4.589, "c": 19.305}, "sites": [["Sr", "2a", 0, 0, 0], ["Sr", "4e", 0, 0, 0.3433], ["Te", "4e", 0, 0, 0.168], ["S", "2b", 0, 0, 0.5]], "relaxed_in": "r²SCAN+rVV10", "starting_structure": "a calculated one from the Alexandria database"}, "ground_state": {"method": "r²SCAN+rVV10", "program": "our DFT code", "energy_above_hull_meV_per_atom": 64, "magnetic_order": "none"}, "notes_on_the_results": {"notes": ["VASP then ran HSE06 on three of the defect's structures and on the perfect cell, with the atoms held. Those are the states that were stable in r²SCAN or might become so, and the hybrid hasn't tested any other charge. The valence-band top is the perfect cell's highest level, moved by r²SCAN's step from its k-point to the true top, and the gap of 2.5 eV is HSE06's by our DFT code. These values leave out spin–orbit coupling, which narrows the ground state's gap by 0.26 eV.", "As the Fermi level rises through the gap, the defect's charge goes from +2 to +1, then 0. (+2/+1) lies 1.35 eV above the valence-band top and 1.15 eV below the conduction-band bottom. (+1/0) lies 2.21 eV above the valence-band top and 0.30 eV below the conduction-band bottom. No negative state was found to be stable in the gap.", "Counting from the valence-band top, the study from r²SCAN+rVV10's energies, in the same gap, has (+2/+1) at 1.21 eV; (+1/0) at 2.21 eV.", "At a charge of +2, its 6 nearest Sr (at first 3.03 to 3.24 Å away) move about 0.35 Å outwards. At a charge of +1, with one unpaired electron and 59% of the atoms' spin on six Sr, its 6 nearest Sr (at first 3.03 to 3.24 Å away) move about 0.2 Å outwards. At a charge of 0, its 6 nearest Sr (at first 3.03 to 3.24 Å away) move about 0.1 Å outwards.", "No run was made at a negative charge, since the search stops where PBEsol shows no level of the defect's own for more electrons, so such a state isn't ruled out.", "HSE06 often makes so wide a gap too narrow, by a few tenths of an eV or, in the widest, by over 2 eV, so levels may lie further from one edge or both than is given, and one just inside the true gap may be missed."]}, "run_times": {"this_property": ["Our DFT code, r²SCAN single point, 2 runs (6 atoms): 5 s (75 k-points) and 7 s (243 k-points) on 4 vCPUs (AMD EPYC).", "Our DFT code, r²SCAN single point with band energies, 4 runs (6 atoms): from 5 s (75 k-points, bands at 6 k-points) to 10 s (75 k-points, bands at 50 k-points) on 4 vCPUs, summing to 30 s.", "Our DFT code, HSE06 single point with band energies (6 atoms, 75 k-points, bands at 3 k-points): 66 s on 16 vCPUs (Intel Xeon).", "Our DFT code, r²SCAN DFPT Γ-point phonons, permittivity and Born charges with their ground state (6 atoms, 72 k-points, further k-points of its own for the field's response): 26 s on 16 vCPUs (Intel Xeon).", "pydefect, finite-size charge corrections, 8 runs: 2 s each on 4 vCPUs (AMD EPYC), summing to 16 s.", "Its runs, timed or not, include those on the perfect crystal, and the semilocal search for the defect's structures."]}}